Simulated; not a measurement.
{"formula": "Sn4SeS3", "space_group": "Pmn2_1", "property": "Mössbauer parameters", "of": {"nucleus": "119Sn"}, "method": {"name": "r²SCAN+rVV10", "program": "dft", "known_error": "In our tests its isomer shifts missed 27 measured ones by 0.12 mm/s on average, and its splittings were typically a quarter off, and too large for tin(II)."}, "notes": ["The parameters are for atoms at rest. Velocities are for the γ ray of 23.87 keV. The splitting has the sign of eQVzz, for the excited level's tabulated quadrupole moment Q of −132 mb (Stone, IAEA, INDC(NDS)-0833, 2021). A site's number counts its element's sites in the structure's order.", "The isomer shift is against CaSnO₃ or SnO₂, from the density at the nucleus by a straight line that is fitted to the measured shifts of 27 sites. How well it ranks similar crystals hasn't been tested.", "Spin–orbit coupling is left out, which can move the gradients at and beside Sn. In our tests it moved some heavy elements' by next to nothing, and Bi's in Bi₂Se₃ by over half."], "caution": "The crystal's structure or ground state is in some doubt; see the notes after the results.", "structure": {"cell": {"a": 11.57, "b": 6.293, "c": 5.887}, "sites": [["Sn", "2a", 0, 0.2325, 0], ["Sn", "2a", 0, 0.7498, 0.479], ["Sn", "4b", 0.2429, 0.2361, 0.4988], ["Se", "2a", 0, 0.807, 0.9533], ["S", "2a", 0, 0.1576, 0.4505], ["S", "4b", 0.2499, 0.1709, 0.9473]], "relaxed_in": "r²SCAN+rVV10", "starting_structure": "a calculated one from the Alexandria database"}, "values": {"sites": {"Sn1": {"isomer_shift_mm_per_s": 3.46, "quadrupole_splitting_mm_per_s": 1.54, "Vzz_1e21_V_per_m2": -18.3, "asymmetry": 0.3, "Vzz_axis": "at 17° to its shortest bond (to Se)"}, "Sn2": {"isomer_shift_mm_per_s": 3.41, "quadrupole_splitting_mm_per_s": 1.46, "Vzz_1e21_V_per_m2": -16.8, "asymmetry": 0.54, "Vzz_axis": "at 15° to its shortest bond (to S)"}, "Sn3": {"isomer_shift_mm_per_s": 3.38, "quadrupole_splitting_mm_per_s": 1.4, "Vzz_1e21_V_per_m2": -16.8, "asymmetry": 0.2, "Vzz_axis": "at 21° to its shortest bond (to S)"}}, "mean_isomer_shift_mm_per_s": 3.41}, "ground_state": {"method": "r²SCAN+rVV10", "program": "dft", "energy_above_hull_meV_per_atom": 65, "magnetic_order": "none"}, "notes_on_the_results": {"notes": ["By Löwdin's projections, Sn1's valence shell holds 1.84 s and 1.74 p electrons, of which the p orbital along the axis of Vzz holds 0.70 electrons, and the two across it 0.52 each on average; Sn2's valence shell holds 1.83 s and 1.75 p electrons, of which the p orbital along the axis of Vzz holds 0.68 electrons, and the two across it 0.54 each on average; Sn3's valence shell holds 1.82 s and 1.75 p electrons, of which the p orbital along the axis of Vzz holds 0.70 electrons, and the two across it 0.53 each on average. These counts move charge from anions to cations, so they compare only between sites with like neighbours, and to about 0.03 electron. In our tests an imbalance of under 0.2 electron followed the gradient poorly. In a few test crystals an s electron was worth about +3.6 mm/s of shift, and a p electron −0.4.", "The remaining notes are on the crystal's structure and ground state.", "Another structure of this formula, one from OQMD in space group Pm, lies 61 meV per atom below the crystal.", "In r²SCAN+rVV10, a gap as narrow as this crystal's is often half the real one, or less."]}, "run_times": {"this_property": ["r²SCAN+rVV10 single point with electric field gradients (16 atoms, 100 k-points): 14 s on 16 vCPUs (AMD EPYC).", "r²SCAN+rVV10 single point (16 atoms, 100 k-points): 22 s on 16 vCPUs (AMD EPYC).", "Together these used 9.6 vCPU-minutes."]}}